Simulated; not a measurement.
{"formula": "Sc2ZrRh3Si3", "space_group": "Amm2", "property": "optical response and colour of a metal", "method": {"name": "r²SCAN", "program": "dft", "known_error": "In our tests on 21 metals, its reflectance near 633 nm missed the measured one by 4 percentage points in the median, but by 19 to 28 in copper, TiN and AuAl₂, and in an earlier test by 38 in VN."}, "notes": ["The spectrum is that of independent particles, without local fields or spin–orbit coupling. The free electrons' damping isn't calculated, but taken as 0.1 eV. The transitions between bands are smeared by 0.1 eV, and their lifetimes, which would smooth peaks and dips, are left out.", "A reflectance is a flat surface's at normal incidence, and the colour is that of its mirror reflection in daylight. They and ε are means over polarisations. The film is free-standing and has that mean ε, and the sunlight is AM1.5G. The sphere is far smaller than the wavelength, and a value for a range is a mean over photon energy. The dip is the lowest clear local minimum from 390 to 750 nm, and its place is only rough.", "The lowest plasmon is taken as the first energy at which ε₁ rises through zero with an ε₂ under 2, or under 5 if that zero is sharp. The strongest peak of energy loss can lie far higher. Over 8 eV ε₁ often grazes zero, so the plasmon can be many eV wide, and another zero could have counted. Its energy hasn't been tested against measurement."], "structure": {"cell": {"a": 3.841, "b": 11.31, "c": 6.54}, "sites": [["Sc", "4d", 0, 0.2118, 0], ["Zr", "2a", 0, 0, 0.3646], ["Rh", "2b", 0.5, 0, 0.0338], ["Rh", "4e", 0.5, 0.1217, 0.6654], ["Si", "2a", 0, 0, 0.7906], ["Si", "4e", 0.5, 0.1681, 0.2883]], "relaxed_in": "r²SCAN", "starting_structure": "a calculated one from the Open Quantum Materials Database"}, "values": {"unscreened_plasma_energy_of_free_electrons_eV": 3.82, "least_unscreened_plasma_energy_over_polarisations_eV": 1.72, "polarisation_of_plasmon_and_onset": "along a", "lowest_plasmon_eV": 17.98, "interband_onset_eV": null, "reflectance_percent": {"450 nm": 49, "550 nm": 47, "633 nm": 48, "650 nm": 48}, "permittivity_at_633_nm": {"ε1": 5.1, "ε2": 16}, "dip_in_reflectance": {"wavelength_nm": 500, "reflectance_percent": 46}, "interband_ε2": {"0.5 eV": 26, "0.75 eV": 23, "1 eV": 25, "1.25 eV": 26, "1.5 eV": 22, "2 eV": 16, "3 eV": 18, "5 eV": 8.9}, "colour_CIELAB": {"L*": 74, "a*": 2, "b*": -2, "C*": 2}, "sunlight_absorbed_by_an_opaque_piece_percent": 46, "daylight_through_a_10_nm_film_percent": 27, "width_of_hyperbolic_range_eV": 0.39, "absorption_of_a_small_sphere_in_water_um2_per_um3": {"400 to 700 nm": 13, "700 to 1350 nm": 5.5}, "mean_interband_ε2_from_800_to_2500_nm": 24}, "ground_state": {"method": "r²SCAN", "program": "dft", "energy_above_hull_meV_per_atom": 34, "magnetic_order": "none"}, "notes_on_the_results": {"notes": ["The free electrons' plasma energy is 3.82 eV (6.1 along a, 1.7 along b and 2.0 along c). The plasmon is given for light polarised along a, where the crystal conducts best. That polarisation's ε₁ first rises through zero at 2.36 eV, but with an ε₂ of 9.7 that is too damped to count as a plasmon. The lowest zero that is sharp, or has little loss, is the plasmon at 17.98 eV.", "Up to 8 eV, the mean ε₂ of the transitions between bands has a local peak of 20 at 2.8 eV. For light polarised along a, the ε₂ of the transitions between bands is already over 1 at 0.3 eV, the lowest energy that is looked at, so no onset is given. A clear window, in which it stays under 1 just above the plasmon, is looked for only where the plasmon lies under 5 eV.", "At 633 nm, by axis, ε is −2.6 + 15i along a, 9.9 + 16i along b and 8.0 + 18i along c. Depending on the polarisation, it reflects 53% along a, 45% along b and 47% along c, a contrast of 8 points.", "The absorption of a small sphere of it in water has no strong, clear peak between 0.5 and 5 eV, but rises to 53 μm² per μm³ by 5 eV. The sphere's plasmon needs ε₁ near −3.5 and a small ε₂.", "From 0.59 eV to 0.98 eV the crystal is hyperbolic: ε₁ is negative for one polarisation and positive for another, and in both larger in size than ε₂. The loss matters least at 0.80 eV, where ε is −48 + 29i along a, 27 + 21i along b and 26 + 28i along c. Its lower end is set by the positive ε₁, and just beyond it ε is 22 + 22i along b. Its upper end is set by the positive ε₁, and just beyond it ε is 27 + 28i along b."]}, "run_times": {"this_property": ["r²SCAN single point with independent-particle optics (9 atoms, 420 k-points, 210-point k-mesh for the optics, 125 bands, k·p interpolation between the k-points): 88 s on 4 vCPUs (AMD EPYC)."]}}